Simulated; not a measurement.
{"formula": "CaAgZn2Al2", "space_group": "P-3m1", "property": "plasma frequency and Fermi velocity", "method": {"name": "r²SCAN", "program": "The DFT code and BoltzTraP2 26.3.1", "known_error": "In our tests on 28 metals, its plasma frequencies missed the measured ones by 13% in the median and were mostly too high, most of all in the magnets Fe and FeSn, at 1.7 and 2.6 times the measured."}, "notes": ["BoltzTraP2 interpolated the bands from 238 irreducible k-points. The sums over the Fermi surface are at 300 K, without spin–orbit coupling. The plasma frequency is Drude's, unscreened. All electrons are taken to have one mean free path λ, which isn't calculated. Correlations that make electrons heavier are left out."], "structure": {"cell": {"a": 4.339, "c": 7.027}, "sites": [["Ca", "1a", 0, 0, 0], ["Ag", "1b", 0, 0, 0.5], ["Zn", "2d", "1/3", "2/3", 0.277], ["Al", "2d", "1/3", "2/3", 0.6801]], "relaxed_in": "r²SCAN", "starting_structure": "a calculated one from the Alexandria database"}, "values": {"plasma_frequency_eV": 6.07, "rms_fermi_velocity_1e5_m_per_s": 9.24, "resistivity_times_mean_free_path_1e-16_ohm_m2": 12.6, "lowest_plasma_frequency_eV": 4.63, "highest_plasma_frequency_eV": 6.67, "resistivity_times_mean_free_path_along_best_axis_1e-16_ohm_m2": 10.7, "resistivity_times_mean_free_path_along_worst_axis_1e-16_ohm_m2": 19.7}, "ground_state": {"method": "r²SCAN", "program": "dft", "energy_above_hull_meV_per_atom": 118, "magnetic_order": "none"}, "notes_on_the_results": {"notes": ["The plasma frequency is 6.67 eV in the ab plane and 4.63 along c, with a root mean square of 6.07. On their own k-mesh, these sums have 0.32 states per eV and atom at the Fermi level.", "The resistivity times λ is 10.7 × 10⁻¹⁶ Ω m² in the ab plane and 19.7 along c, with a harmonic mean of 12.6."]}, "run_times": {"this_property": ["r²SCAN single point with band energies, 2 runs (6 atoms, 450 k-points): 19 s (bands at 82 k-points) and 32 s (bands at 238 k-points) on 4 vCPUs (Intel Xeon).", "r²SCAN single point with band energies (6 atoms, 450 k-points, bands at 320 k-points): 15 s on 16 vCPUs (Intel Xeon).", "BoltzTraP2, band interpolation and Boltzmann transport, 2 runs (6 atoms, 5 bands): 14 s (82 irreducible k-points) and 14 s (238 irreducible k-points) on 4 vCPUs (Intel Xeon).", "Together these used 9.3 vCPU-minutes."]}}